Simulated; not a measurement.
{"formula": "CaLaAgIn", "space_group": "F-43m", "property": "plasma frequency and Fermi velocity", "method": {"name": "r²SCAN", "program": "The DFT code and BoltzTraP2 26.3.1", "known_error": "In our tests on 28 metals, its plasma frequencies missed the measured ones by 13% in the median and were mostly too high, most of all in the magnets Fe and FeSn, at 1.7 and 2.6 times the measured."}, "notes": ["BoltzTraP2 interpolated the bands from 165 irreducible k-points. The sums over the Fermi surface are at 300 K, without spin–orbit coupling. The plasma frequency is Drude's, unscreened. All electrons are taken to have one mean free path λ, which isn't calculated. Correlations that make electrons heavier are left out."], "values": {"plasma_frequency_eV": 3.99, "rms_fermi_velocity_1e5_m_per_s": 4.89, "resistivity_times_mean_free_path_1e-16_ohm_m2": 16.4}, "structure": {"cell": {"a": 7.678}, "sites": [["Ca", "4a", 0, 0, 0], ["La", "4b", 0.5, 0.5, 0.5], ["Ag", "4c", 0.25, 0.25, 0.25], ["In", "4d", 0.75, 0.75, 0.75]], "relaxed_in": "r²SCAN", "starting_structure": "a calculated one from the Alexandria database"}, "ground_state": {"method": "r²SCAN", "program": "dft", "energy_above_hull_meV_per_atom": 15, "magnetic_order": "none"}, "notes_on_the_results": {"notes": ["On their own k-mesh, these sums have 0.72 states per eV and atom at the Fermi level."]}, "run_times": {"this_property": ["r²SCAN single point with band energies, 5 runs (4 atoms, 7×7×7 k-mesh): from 9 s (bands at 35 k-points) to 20 s (bands at 320 k-points) on 4 vCPUs (AMD EPYC), summing to 68 s.", "BoltzTraP2, band interpolation and Boltzmann transport, 3 runs (4 atoms): from 6 s (4 bands, 165 irreducible k-points) to 7 s (4 bands, 72 irreducible k-points) on 4 vCPUs (AMD EPYC), summing to 20 s.", "Together these used 5.9 vCPU-minutes."]}}